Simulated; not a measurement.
{"formula": "Ba2Bi2O2S3", "space_group": "C2/m", "property": "band gap", "method": {"name": "HSE06, without phonons or spin–orbit coupling, but for the values that name the coupling", "program": "dft", "known_error": "In our tests on 56 compounds of Tl, Pb or Bi, HSE06 without spin–orbit coupling missed the measured gap by 0.5 eV on average, and was usually too wide."}, "notes": ["The change that spin–orbit coupling makes to the gap is from HSE06 made self-consistent with it.", "In our tests on 16 gaps under 4 eV, HSE06 with the coupling was 0.2 eV narrower than measured on average, and it can be 1 eV narrower in an ionic crystal.", "Coordinates of k are in the reciprocal axes of the conventional cell."], "structure": {"cell": {"a": 13.59, "b": 4.06, "c": 9.697, "beta": 124.8}, "sites": [["Ba", "4i", 0.0911, 0, 0.3905], ["Bi", "4i", 0.3139, 0, 0.8697], ["O", "4i", 0.3147, 0, 0.6573], ["S", "2a", 0, 0, 0], ["S", "4i", 0.3581, 0, 0.2723]], "relaxed_in": "r²SCAN+rVV10", "starting_structure": "a calculated one, made by putting other elements into a structure from the Materials Project or the Crystallography Open Database and relaxing it with the learned potential PET-OMat"}, "values": {"band_gap_eV": 2.22, "gap_type": "indirect", "valence_top_at": "zone-boundary point k = (1, 0, 0)", "conduction_bottom_at": "zone-boundary point k = (1, 0, −0.5)", "least_direct_gap_eV": 2.33, "least_direct_gap_at": "zone-boundary point k = (1, 0, 0)", "band_gap_with_spin_orbit_eV": 1.81, "least_direct_gap_with_spin_orbit_eV": 1.87}, "ground_state": {"method": "r²SCAN+rVV10", "program": "dft", "energy_above_hull_meV_per_atom": 0, "band_gap_eV": 1.88, "band_gap_with_spin_orbit_eV": 1.48, "magnetic_order": "none"}, "run_times": {"this_property": ["HSE06 single point with band energies, 2 runs (9 atoms): 14 s (24 k-points, bands at 1 k-point) and 21 s (54 k-points, bands at 5 k-points) on 16 vCPUs (AMD EPYC).", "HSE06+SOC single point with band energies (9 atoms, 24 k-points, bands at 1 k-point): 75 s on 16 vCPUs (AMD EPYC).", "Together these used 29 vCPU-minutes."]}}